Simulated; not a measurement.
{"formula": "Co2NiGe", "space_group": "I4/mmm", "property": "orbital make-up of the electronic states", "method": {"name": "r²SCAN, with Löwdin's projections of the states", "program": "our DFT code", "known_error": "In our tests on 61 crystals, our DFT code and VASP agreed within 0.05 eV on a centre and 1 point on a share nine times in ten, but another choice of orbitals often changes a share by 10 to 60% of itself, and typically moves a centre by 0.1 eV, or by 0.3 for an early metal's d and 0.7 for a metal's p."}, "notes": ["Our DFT code projects the states on free atoms' orbitals, made orthogonal by Löwdin's method, and our own script averages over energy, so counts and shares are approximate.", "A shell's centre is the mean energy of the middle 80% of its filled states, over all its element's atoms, and its marks are the means around their 10% and 90% points. Its count includes its share of the bonds, so a formally empty shell has one too.", "Energies are from the Fermi level, and states are counted down to −12 eV, or −17 for Ge 4s and Ge 4p. A shell may have gaps between its marks, so its centre is a mean and needn't be a level. Weight in a distant band can pull a mark far out, and the centre too.", "Densities of states are of both spins, and are converged to about 5%, except beside narrow peaks and in dips. Those at the Fermi level are averaged over about 0.1 eV, so beside a steep edge they take in its tail.", "The rest of the states lies in shells that aren't named, such as most elements' outer s, or in no orbital, as between the atoms. Most metals' empty p shells aren't projected on, so their neighbours' counts and shares take in part of that weight.", "The remaining notes are on the crystal's structure and ground state.", "r²SCAN puts the magnetic metals Cr, Fe and Co too low in energy beside many of their compounds, so one that has been made can seem unstable, most of all where that element is among its competing phases.", "r²SCAN can give a metal moments that are too large, or that the real one lacks, and can choose the wrong order."], "caution": "The crystal's structure or ground state is in some doubt; see the notes after the results.", "structure": {"cell": {"a": 3.523, "c": 7.315}, "sites": [["Co", "4d", 0, 0.5, 0.25], ["Ni", "2a", 0, 0, 0], ["Ge", "2b", 0, 0, 0.5]], "relaxed_in": "r²SCAN", "starting_structure": "a calculated one from the Alexandria database"}, "values": {"filled_shells": {"Co 3d": {"electrons_per_atom": 7.8, "centre_eV": -2.63, "lower_mark_eV": -4.8, "upper_mark_eV": -0.7}, "Ni 3d": {"electrons_per_atom": 8.8, "centre_eV": -2.44, "lower_mark_eV": -4.4, "upper_mark_eV": -1.1}, "Ge 4s": {"electrons_per_atom": 1.5, "centre_eV": -10.13, "lower_mark_eV": -11.9, "upper_mark_eV": -4.2}, "Ge 4p": {"electrons_per_atom": 3.2, "centre_eV": -4.9, "lower_mark_eV": -7.3, "upper_mark_eV": -1.5}}, "states_at_the_fermi_level_per_eV_per_atom": 0.74, "mean_states_per_eV_per_atom_in_ranges_from_the_fermi_level": {"−1.5 to 0 eV": 1.02, "−0.3 to 0 eV": 0.84, "0 to 0.3 eV": 0.78, "0 to 1.5 eV": 0.74}, "shares_at_the_fermi_level_percent": {"Co 3d": 68, "Ni 3d": 14, "Ge 4p": 10, "Ge 4s": 2, "the rest": 7}, "states_at_the_fermi_level_per_eV_per_atom_of_its_element": {"Co 3d": 1.02, "Ni 3d": 0.4, "Ge 4s": 0.046, "Ge 4p": 0.29}}, "ground_state": {"method": "r²SCAN", "program": "our DFT code", "energy_above_hull_meV_per_atom": 109, "magnetic_order": "ferromagnetic", "kind_of_order_is_decided_in_this_method": false}, "notes_on_the_results": {"notes": ["Within 1.5 eV of the Fermi level the density of states, per eV and atom and averaged over about 0.1 eV, is highest (1.77) at −1.40 eV. Within 1.5 eV of the Fermi level it is lowest (0.40) at +1.30 eV.", "The remaining notes are on the crystal's structure and ground state.", "Another structure of this formula, one built by analogy with a form of Co₂FeGe, in space group Fm-3m, lies 14 meV per atom below the crystal.", "The magnetic order is undecided, since the lowest states are too close to rank with confidence."]}, "run_times": {"this_property": ["Our DFT code, r²SCAN single point with density of states (4 atoms, 11×11×11 k-mesh, 21×21×21 k-mesh for the density of states, spin-polarised): 26 s on 16 vCPUs (AMD EPYC)."]}}